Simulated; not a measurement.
{"title": "A matched pair for the selective deposition of Mo: MoCl₅, with SiMe₂(NMe₂)₂ as the inhibitor, on oxidised Cu and on SiO₂", "precursor": "MoCl₅ [molybdenum pentachloride]", "inhibitor": "SiMe₂(NMe₂)₂ [bis(dimethylamino)dimethylsilane]", "co-reactant": "H₂ [hydrogen]", "series": ["Selective deposition: MoCl₅ [molybdenum pentachloride], after SiMe₂(NMe₂)₂ [bis(dimethylamino)dimethylsilane], on two surfaces. The first is each member in turn, and the second is amorphous SiO₂ with 4.1 OH per nm²", "Selective deposition: MoCl₅ [molybdenum pentachloride], after each inhibitor, on two surfaces. The first is Cu₂O(100) with 5.6 bridging OH per nm² (a model of copper's native oxide), and the second is amorphous SiO₂ with 4.1 OH per nm²"], "method": "Plane-wave PAW DFT, on periodic slabs. Learned potentials quenched any glass and proposed the poses and paths, and r²SCAN+rVV10 refined the lowest, so it gives the structures, bond lengths and charges. The other functionals' energies are single points on those structures, with hybrids only where the slab has a gap. A lower pose or path may exist, and only a few sorts of first reaction were searched. On a layer those were up to three sorts at what is left of the surface, and one attack on the inhibitor.", "known_errors": "Such calculations failed our test of whether they predict a measured selectivity. A kinetic rule, which we fixed beforehand, turned their energies into a call of growth on one surface, on the other, or with no selectivity. It was right for 22 of 50 published cases (44%), where always saying “no selectivity” is right for 25. Of the 25 selective cases it got 6 and had 3 backwards, and it called 9 of the other 25 selective. Where all the functionals agreed it was right for 19 of 38. On 24 further cases it got 11, as does that same guess. This tests the slabs, the energies and that rule together, and says nothing of any one energy's accuracy. The simpler comparisons of rates that are given here weren't tested themselves, and neither they nor the methods' agreement should be read as a forecast of whether or where a film grows. Each surface is one small, ideal patch, which is taken to stay as it is. A rate is that of the most reactive site that was found, however scarce, so a face with few such sites can seem as reactive as one with many. Steps, grain boundaries, dirt, later reactions, the precursor's decomposition in the gas and the growth of nuclei are left out, so a ratio of first steps' rates isn't a film's selectivity. This method's transition states missed our check against measurements: r²SCAN+rVV10 put 18 of 19, mostly of small molecules on silicon and metals, lower against the gas than experiments do, and was off by 0.38 eV on average (76% of their mean size, or 3.7 decades in a rate at 250 °C), and rev-vdW-DF2 by 0.30 eV (59%). A second check judged r²SCAN+rVV10's mean errors by pass marks that we fixed beforehand. Its measurements are mostly of small molecules, and its desorptions mostly of weakly bound ones, near 200 K. The 55 free-energy barriers to desorption from metals were 22% off, mostly too high, which passes, but is no better than guessing one value for all (rev-vdW-DF2 was 30% off, mostly too low, and misses). Without Au and Ag r²SCAN+rVV10's error is 32%, which would miss. The 31 on bare oxides and graphite were 18% off, which passes (rev-vdW-DF2 was 29% off, and misses). The 20 prefactors of desorption were 1.5 decades off, mostly too high, which only just passes, but is no better than guessing one value for all. The 16 free-energy barriers to a first reaction on metals were 26% off, mostly too low, which misses (rev-vdW-DF2 was 26% off, mostly too low, and misses). The 14 free-energy barriers to a layer's decomposition on metals were 51% off, mostly too high, which misses, and is no better than guessing one value for all (rev-vdW-DF2 was 50% off, and misses). The worst was four times too high, in a perfect layer that left its fragments no free site, and 3 more layers gave no value. The 10 chances that a precursor reacts at a collision were 4.2 decades off, too high in 8, which misses, and is no better than guessing one value for all (rev-vdW-DF2 was 4.0 decades off, too high in 8, and misses). About half of those references are our estimates from the dose that saturates a face, whereas the calculation is for its best site. The 12 chances that H₂ or CH₄ reacts at a collision with a metal were 1.6 decades off, too high in 12, which passes (rev-vdW-DF2 was 1.0 decades off, too high in 10, and passes). The 43 full layers' densities were 27% off, which misses. On metals the outcome was right for 42 of 43 molecules that react on heating, and 18 of 27 that leave whole, which misses. Another 5 of its slowest cases hadn't ended. No rate was checked for a precursor of Mo, Ru or Hf, on a native oxide, or for any precursor on a layer. The SiO₂ slab isn't in its lowest form. The values here count from the slab as it was prepared, unless they say otherwise.", "definitions": "Energies are electronic ones, in eV, with no zero-point term. A binding energy, a top and a reaction energy count from the surface and the molecule apart, and are negative where they lie lower. A reaction's top is its highest saddle, or what stands in for one, and its products may lie higher still. Its barrier is that top above the whole molecule's bound state, as it's given. No barrier was searched between that state and the gas or a path's start, so the desorption barrier is taken as the binding's size. A reaction's values are those of the site where its path was followed, and its product may lie lower at another. A table of the fastest reaction's rates takes each method's own fastest at each temperature. But on a layer each reaction's way in from the gas was followed too, and gives the top where it's the harder step. A layer's loss counts from the intact layer, with any co-reactant apart. It's that of one of the better-held molecules, so a weaker one may go sooner, and the last ones later. A method that has no value for it is given r²SCAN+rVV10's in the fates. Those and the uptakes are a freshly dosed layer's, before any co-reactant. A star marks what is bound to the surface, and ·H a molecule or ligand that has taken up a hydrogen.", "rates": {"about": "Rates are by transition-state theory, from each named method's energies on r²SCAN+rVV10's structures, with a value for each temperature. The spread is the range of the methods' logarithms. rev-vdW-DF2 and optB88-vdW are close kin, so their agreement shows little. Gases are ideal, with their translation, rigid rotation, symmetry number and spin. Calculated vibrations are r²SCAN+rVV10's harmonic ones, of the whole molecule and of the surface's light atoms that it engages. A small imaginary one counts as real, and any under 50 cm⁻¹ is raised to that. Vibrations from the clean face are r²SCAN+rVV10's harmonic ones for the same sort of state without the inhibitor, so they leave out any entropy that crowding takes. Estimated vibrations come from a rule of ours, which turns a gas's rigid motions into soft vibrations and is fitted to calculated ones, so their prefactors are only typical ones. On 919 calculated states, most of them outside that fit, it misses the free energy's thermal part by 12% on average (about 13-fold in a rate at 280 °C), and by far more with bulky ligands, so it's shifted to match a like calculated state where there is one. Every site is taken to cover 0.2 nm², to match the calculated one, to ignore its neighbours and to trap each molecule that strikes it while it's empty. Desorption follows from that by detailed balance. “At once” marks a constant over kT/h, about 10¹³ s⁻¹, where this theory fails and no spread is given. A reaction's rate is how fast an unreacted site is converted for good, if that were its only reaction. A product can fall back until its by-product leaves, or until a further step uses it up, which is assumed to take a second. Only the time that a site spends unreacted is counted, so a rate can exceed that step's. A layer's group that leaves as a molecule counts as lost only once it's in the gas. The rate includes the wait for a molecule, so it can't exceed the collisions, and methods that all reach that limit may still differ on the barrier. Tunnelling, other conformers and a weakly bound molecule's free gliding are left out, so the spread isn't the whole error. These are single steps on an ideal face, and not rates of growth.", "celsius": [250, 400, 550], "pressures_Pa": {"precursor": 10, "inhibitor": 100, "co-reactant": 100}}, "surfaces": {"oxidised Cu": {"is": "Cu₂O(100) with 5.6 bridging OH per nm² (a model of copper's native oxide)", "note": "A real native oxide is disordered, can have Cu(II) at its top, and has the metal beneath it. This slab has none of those, and no Cu that lacks a bond.", "slab's_band_edges_from_the_vacuum_eV": {"r²SCAN+rVV10": {"highest_filled": -4.16, "lowest_empty": -3.0}, "HSE06-D3(BJ)": {"highest_filled": -4.9, "lowest_empty": -2.51}}}, "SiO₂": {"is": "amorphous SiO₂ with 4.1 OH per nm²", "note": "This is one patch of 1.5 nm² of one glass, whose sites differ from each other and from other patches'. It has strained small rings, and hollows about 5 Å deep.", "slab's_band_edges_from_the_vacuum_eV": {"r²SCAN+rVV10": {"highest_filled": -8.15, "lowest_empty": -1.93}, "HSE06-D3(BJ)": {"highest_filled": -9.09, "lowest_empty": -1.75}}}}, "precursor_on_the_clean_surfaces": {"oxidised Cu": {"cell": "1.43 nm², 120 atoms before the gas, 1×1 k-points and 540 eV", "doubts": ["Some of these results are doubtful; see the notes after them."], "whole_molecule": {"held_by": "1 bond between its Mo and the face's O, 1 bond between its Cl and the face's Cu and 2 hydrogen bonds between its Cl and the face's H", "shortest_distances_Å": {"its Mo to the face's O": 2.02, "its Cl to the face's Cu": 2.34, "its Cl to the face's H": 2.41}, "its_most_stretched_bond": "Mo–Cl, by 8%", "bader_charge_of_the_bound_molecule_e": -0.99, "binding_energy_eV": {"r²SCAN+rVV10": -2.88, "rev-vdW-DF2": -1.85, "optB88-vdW": -2.1, "HSE06-D3(BJ)": -2.59, "spread": "1.03 eV (36%)"}, "vibrations": "calculated", "desorption": {"log10_prefactor_per_second_at_400_C": 17.3, "log10_rate_constant_per_second": {"r²SCAN+rVV10": [-9.3, -3.3, 0.4], "rev-vdW-DF2": [0.6, 4.4, 6.7], "optB88-vdW": [-1.7, 2.5, 5.2], "HSE06-D3(BJ)": [-6.5, -1.2, 2.1], "spread": [9.9, 7.7, 6.3]}}}, "fastest_reaction_by_r²SCAN+rVV10_at_400_C": {"equation": "O–H* + MoCl₅ → O–MoCl₄* + HCl", "sort": "exchange of its Cl with the face's O–H", "lengths_at_its_top_Å": {"O–H, parting": 1.51, "H–Cl, forming": 1.38, "Mo–O, forming": 1.98}, "reaction_energy_with_the_by_product_in_the_gas_eV": {"r²SCAN+rVV10": -2.29, "rev-vdW-DF2": -1.66, "optB88-vdW": -1.86, "HSE06-D3(BJ)": -2.23, "spread": "0.63 eV (28%)"}, "desorption_barrier_of_the_by_product_eV": {"r²SCAN+rVV10": 0.49, "rev-vdW-DF2": 0.36, "optB88-vdW": 0.42, "HSE06-D3(BJ)": 0.43, "spread": "0.13 eV (27%)"}, "vibrations": "calculated", "log10_prefactor_per_second_at_400_C": 13.6, "notes_on_the_results": {"doubts": ["A path with a saddle 0.15 eV lower was passed over, for its poorer product or its other stages."]}}, "log10_rate_of_the_fastest_reaction_per_site_per_second": {"r²SCAN+rVV10": [4.1, 4.1, 4.0], "rev-vdW-DF2": [4.1, 4.1, 4.0], "optB88-vdW": [4.1, 4.1, 4.0], "HSE06-D3(BJ)": [4.1, 4.1, 4.0], "spread": [0.0, 0.0, 0.0]}, "other_reactions": [{"equation": "MoCl₅ → MoCl₄* + Cl*", "doubts": ["Some of these results are doubtful; see the notes after them."], "notes_on_the_results": {"doubts": ["At 400 °C its product mostly falls back.", "Another proposed path, which might be lower, came to nothing in DFT.", "The total spin changes on its way, and that crossing wasn't calculated.", "Its product is only a shoulder just past the saddle, and no settled form of it was found."]}}], "notes_on_the_results": {"doubts": ["The face has rearranged under the bound molecule, in that 1 of its Cu–O bonds parted. The binding includes that, and no barrier to it was searched for.", "In r²SCAN+rVV10 both the bound molecule and the face have gained spin, so an electron has probably moved between them, and the binding includes that."]}}, "SiO₂": {"cell": "1.45 nm², 101 atoms before the gas, 1×1 k-points and 540 eV", "whole_molecule": {"held_by": "1 bond between its Mo and the face's O and 1 hydrogen bond between its Cl and the face's H", "shortest_distances_Å": {"its Mo to the face's O": 2.28, "its Cl to the face's H": 2.11}, "bader_charge_of_the_bound_molecule_e": -0.04, "binding_energy_eV": {"r²SCAN+rVV10": -1.08, "rev-vdW-DF2": -0.9, "optB88-vdW": -1.18, "HSE06-D3(BJ)": -1.15, "spread": "0.28 eV (26%)"}, "vibrations": "calculated", "desorption": {"log10_prefactor_per_second_at_400_C": 17.6, "log10_rate_constant_per_second": {"r²SCAN+rVV10": [8.3, 10.4, 11.7], "rev-vdW-DF2": [10.0, 11.7, 12.8], "optB88-vdW": [7.4, 9.7, 11.1], "HSE06-D3(BJ)": [7.6, 9.9, 11.3], "spread": [2.6, 2.0, 1.7]}}}, "fastest_reaction_by_r²SCAN+rVV10_at_400_C": {"equation": "O–H* + MoCl₅ → O–MoCl₄* + HCl", "doubts": ["Some of these results are doubtful; see the notes after them."], "sort": "exchange of its Cl with the face's O–H", "lengths_at_its_top_Å": {"O–H, parting": 1.83, "H–Cl, forming": 1.31, "Mo–O, forming": 1.96}, "reaction_energy_with_the_by_product_in_the_gas_eV": {"r²SCAN+rVV10": -0.2, "rev-vdW-DF2": -0.15, "optB88-vdW": -0.4, "HSE06-D3(BJ)": -0.35, "spread": "0.25 eV (125%)"}, "the_same_with_the_product_settled_to_a_lower_form_which_the_rates_do_not_use_eV": {"r²SCAN+rVV10": -0.67, "rev-vdW-DF2": -0.5, "optB88-vdW": -0.65, "HSE06-D3(BJ)": -0.72, "spread": "0.22 eV (33%)"}, "desorption_barrier_of_the_by_product_eV": {"r²SCAN+rVV10": 0.34, "rev-vdW-DF2": 0.31, "optB88-vdW": 0.4, "HSE06-D3(BJ)": 0.37, "spread": "0.09 eV (26%)"}, "vibrations": "calculated", "log10_prefactor_per_second_at_400_C": 13.3, "notes_on_the_results": {"doubts": ["Another proposed path, which might be lower, came to nothing in DFT."]}}, "log10_rate_of_the_fastest_reaction_per_site_per_second": {"r²SCAN+rVV10": [3.1, 2.3, 1.8], "rev-vdW-DF2": [2.2, 1.6, 1.2], "optB88-vdW": [4.1, 3.7, 3.1], "HSE06-D3(BJ)": [3.8, 3.0, 2.4], "spread": [1.9, 2.1, 1.9]}, "other_reactions": [{"equation": "MoCl₅ → MoCl₄* + Cl*", "no_result": "DFT followed it, but its top, its product or its rate was unsound, so its values are left out. As calculated it wasn't clearly faster than those that are given, though it might be."}]}}, "inhibitor_on_the_clean_surfaces": {"oxidised Cu": {"cell": "1.43 nm², 120 atoms before the gas, 1×1 k-points and 540 eV", "whole_molecule": {"held_by": "2 hydrogen bonds between its N and the face's H", "shortest_distances_Å": {"its N to the face's H": 1.83}, "bader_charge_of_the_bound_molecule_e": 0.06, "binding_energy_eV": {"r²SCAN+rVV10": -1.06, "rev-vdW-DF2": -0.87, "optB88-vdW": -1.11, "HSE06-D3(BJ)": -1.1, "spread": "0.24 eV (23%)"}, "vibrations": "calculated", "desorption": {"log10_prefactor_per_second_at_400_C": 19.1, "log10_rate_constant_per_second": {"r²SCAN+rVV10": [10.0, 12.0, "at once"], "rev-vdW-DF2": [11.9, "at once", "at once"], "optB88-vdW": [9.6, 11.7, 13.1], "HSE06-D3(BJ)": [9.7, 11.8, 13.1], "spread": [2.3, null, null]}}}, "fastest_reaction_by_r²SCAN+rVV10_at_400_C": {"equation": "O–H* + SiMe₂(NMe₂)₂ → O–SiMe₂(NMe₂)* + HNMe₂", "sort": "exchange of its NMe₂ with the face's O–H", "lengths_at_its_top_Å": {"O–H, parting": 1.78, "H–N, forming": 1.04, "Si–O, forming": 2.31}, "barrier_eV": {"r²SCAN+rVV10": 0.84, "rev-vdW-DF2": 0.84, "optB88-vdW": 0.85, "HSE06-D3(BJ)": 0.99, "spread": "0.15 eV (18%)"}, "top_eV": {"r²SCAN+rVV10": -0.23, "rev-vdW-DF2": -0.03, "optB88-vdW": -0.26, "HSE06-D3(BJ)": -0.11, "spread": "0.23 eV (100%)"}, "desorption_barrier_of_the_by_product_eV": {"r²SCAN+rVV10": 0.44, "rev-vdW-DF2": 0.37, "optB88-vdW": 0.49, "HSE06-D3(BJ)": 0.48, "spread": "0.12 eV (27%)"}, "vibrations": "calculated", "log10_prefactor_per_second_at_400_C": 12.2}, "log10_rate_of_the_fastest_reaction_per_site_per_second": {"r²SCAN+rVV10": [-0.9, -1.2, -1.3], "rev-vdW-DF2": [-2.9, -2.7, -2.5], "optB88-vdW": [-0.7, -1.0, -1.1], "HSE06-D3(BJ)": [-2.1, -2.1, -2.0], "spread": [2.2, 1.7, 1.4]}, "other_reactions": [{"equation": "SiMe₂(NMe₂)₂ → SiMe₂(NMe₂)* + NMe₂*, with further changes of bonds", "doubts": ["Some of these results are doubtful; see the notes after them."], "r²SCAN+rVV10": {"top_eV": 0.4, "reaction_energy_eV": -1.73}, "notes_on_the_results": {"doubts": ["One of its bonds parts where no saddle was located, so its saddle is that of another stage.", "Bonds other than its own changed too, and the energies include that."]}}]}, "SiO₂": {"cell": "1.45 nm², 101 atoms before the gas, 1×1 k-points and 540 eV", "whole_molecule": {"held_by": "2 hydrogen bonds between its N and the face's H", "shortest_distances_Å": {"its N to the face's H": 1.6}, "bader_charge_of_the_bound_molecule_e": 0.17, "binding_energy_eV": {"r²SCAN+rVV10": -1.3, "rev-vdW-DF2": -1.23, "optB88-vdW": -1.45, "HSE06-D3(BJ)": -1.28, "ωB97M-V": -1.21, "spread": "0.24 eV (18%)"}, "vibrations": "calculated", "desorption": {"log10_prefactor_per_second_at_400_C": 20.0, "log10_rate_constant_per_second": {"r²SCAN+rVV10": [8.5, 11.1, 12.7], "rev-vdW-DF2": [9.1, 11.5, 13.1], "optB88-vdW": [7.0, 9.9, 11.8], "HSE06-D3(BJ)": [8.6, 11.2, 12.8], "ωB97M-V": [9.3, 11.7, 13.2], "spread": [2.3, 1.8, 1.4]}}}, "fastest_reaction_by_r²SCAN+rVV10_at_400_C": {"equation": "O–H* + SiMe₂(NMe₂)₂ → O–SiMe₂(NMe₂)* + HNMe₂", "sort": "exchange of its NMe₂ with the face's O–H", "lengths_at_its_top_Å": {"O–H, parting": 1.95, "H–N, forming": 1.02, "Si–O, forming": 2.2}, "barrier_eV": {"r²SCAN+rVV10": 0.5, "rev-vdW-DF2": 0.55, "optB88-vdW": 0.45, "HSE06-D3(BJ)": 0.6, "ωB97M-V": 0.35, "spread": "0.25 eV (50%)"}, "top_eV": {"r²SCAN+rVV10": -0.8, "rev-vdW-DF2": -0.68, "optB88-vdW": -0.99, "HSE06-D3(BJ)": -0.69, "ωB97M-V": -0.86, "spread": "0.31 eV (39%)"}, "desorption_barrier_of_the_by_product_eV": {"r²SCAN+rVV10": 0.41, "rev-vdW-DF2": 0.37, "optB88-vdW": 0.54, "HSE06-D3(BJ)": 0.41, "ωB97M-V": 0.45, "spread": "0.17 eV (41%)"}, "vibrations": "calculated", "log10_prefactor_per_second_at_400_C": 11.3}, "log10_rate_of_the_fastest_reaction_per_site_per_second": {"r²SCAN+rVV10": [2.3, 1.0, 0.1], "rev-vdW-DF2": [1.2, 0.1, -0.6], "optB88-vdW": [4.1, 2.4, 1.3], "HSE06-D3(BJ)": [1.2, 0.1, -0.6], "ωB97M-V": [2.9, 1.4, 0.5], "spread": [2.9, 2.3, 1.9]}}}, "inhibitor_layers": {"oxidised Cu": {"form": "a layer of SiC₄H₁₂N from SiMe₂(NMe₂)₂, held by Si–O bonds, in place of some of the face's H (SiMe₂(NMe₂)₂ + H* → SiC₄H₁₂N* + C₂H₇N)", "molecules_in_the_cell": 2, "molecules_per_nm2": 1.4, "height_Å": 3.9, "bonds_to_the_face": {"Si–O": {"for_each_molecule": 1.0, "mean_Å": 1.64}}, "hydrogen_bonds": {"the face's O–H to its N": {"for_each_molecule": 1.0, "mean_Å": 2.0}}, "share_of_the_face_hidden_from_above": 0.59, "widest_opening_from_above_Å": 3.9, "widest_opening_with_one_missing_Å": 8.7, "face's_protons_left_in_the_cell": {"O–H": 6}, "energy_of_adding_the_first_eV": {"r²SCAN+rVV10": -1.23, "rev-vdW-DF2": -1.04, "optB88-vdW": -1.22, "HSE06-D3(BJ)": -1.37, "spread": "0.33 eV (27%)"}, "loss_by_heat": {"equation": "C₄H₁₂NOSi* + H* → C₄H₁₃NOSi", "doubts": ["Some of these results are doubtful; see the notes after them."], "top_eV": {"r²SCAN+rVV10": 1.94, "rev-vdW-DF2": 1.99, "optB88-vdW": 2.07, "HSE06-D3(BJ)": 2.63, "spread": "0.69 eV (36%)"}, "note": "In r²SCAN+rVV10 its top is crossed far faster than this, and the rate is set by the escape of what leaves.", "reaction_energy_with_the_by_product_adsorbed_eV": {"r²SCAN+rVV10": 1.8, "rev-vdW-DF2": 1.85, "optB88-vdW": 1.93, "HSE06-D3(BJ)": 2.49, "spread": "0.69 eV (38%)"}, "reaction_energy_with_the_by_product_in_the_gas_eV": {"r²SCAN+rVV10": 3.55, "rev-vdW-DF2": 3.21, "optB88-vdW": 3.52, "HSE06-D3(BJ)": 4.46, "spread": "1.25 eV (35%)"}, "vibrations": "calculated", "log10_rate_per_molecule_per_second": {"r²SCAN+rVV10": [-13.9, -6.5, -1.9], "rev-vdW-DF2": [-10.6, -4.0, -0.1], "optB88-vdW": [-13.7, -6.3, -1.7], "HSE06-D3(BJ)": [-22.6, -13.3, -7.4], "spread": [12.0, 9.3, 7.3]}, "notes_on_the_results": {"doubts": ["A stretch of its way has no located saddle, and a higher one may lie there.", "Its saddle is very loose, or another motion's."]}}, "loss_by_H₂": {"equation": "C₄H₁₂NOSi* + H₂ → C₄H₁₃NOSi + H*", "top_eV": {"r²SCAN+rVV10": 0.84, "rev-vdW-DF2": 0.89, "optB88-vdW": 0.94, "HSE06-D3(BJ)": 0.92, "spread": "0.10 eV (12%)"}, "reaction_energy_with_the_by_product_in_the_gas_eV": {"r²SCAN+rVV10": 0.91, "rev-vdW-DF2": 0.79, "optB88-vdW": 1.11, "HSE06-D3(BJ)": 1.05, "spread": "0.32 eV (35%)"}, "vibrations": "calculated", "log10_rate_per_molecule_per_second": {"r²SCAN+rVV10": [-4.9, -3.0, -1.8], "rev-vdW-DF2": [-5.4, -3.4, -2.1], "optB88-vdW": [-5.9, -3.8, -2.5], "HSE06-D3(BJ)": [-5.7, -3.6, -2.3], "spread": [1.0, 0.8, 0.7]}}}, "SiO₂": {"form": "a layer of SiC₄H₁₂N from SiMe₂(NMe₂)₂, held by Si–O bonds, in place of some of the face's H (SiMe₂(NMe₂)₂ + H* → SiC₄H₁₂N* + C₂H₇N)", "molecules_in_the_cell": 3, "molecules_per_nm2": 2.1, "height_Å": 3.8, "bonds_to_the_face": {"Si–O": {"for_each_molecule": 1.0, "mean_Å": 1.68}}, "share_of_the_face_hidden_from_above": 0.74, "widest_opening_from_above_Å": 4.0, "widest_opening_with_one_missing_Å": 6.1, "face's_protons_left_in_the_cell": {"O–H": 3}, "energy_of_adding_the_first_eV": {"r²SCAN+rVV10": -1.47, "rev-vdW-DF2": -1.4, "optB88-vdW": -1.56, "HSE06-D3(BJ)": -1.49, "ωB97M-V": -1.41, "spread": "0.16 eV (11%)"}, "loss_by_heat": {"equation": "C₄H₁₂NOSi* + H* → C₄H₁₃NOSi", "doubts": ["Some of these results are doubtful; see the notes after them."], "top_eV": {"r²SCAN+rVV10": 2.06, "rev-vdW-DF2": 1.89, "optB88-vdW": 1.96, "HSE06-D3(BJ)": 2.03, "ωB97M-V": 2.03, "spread": "0.17 eV (8%)"}, "reaction_energy_with_the_by_product_in_the_gas_eV": {"r²SCAN+rVV10": 2.52, "rev-vdW-DF2": 2.26, "optB88-vdW": 2.59, "HSE06-D3(BJ)": 2.54, "ωB97M-V": 2.56, "spread": "0.33 eV (13%)"}, "vibrations": "calculated", "log10_rate_per_molecule_per_second": {"r²SCAN+rVV10": [-6.6, -2.2, 0.6], "rev-vdW-DF2": [-4.9, -0.9, 1.7], "optB88-vdW": [-5.7, -1.5, 1.2], "HSE06-D3(BJ)": [-6.3, -2.0, 0.8], "ωB97M-V": [-6.3, -1.9, 0.8], "spread": [1.7, 1.3, 1.1]}, "notes_on_the_results": {"doubts": ["Another proposed path, which might be lower, came to nothing in DFT.", "A path with a saddle 0.22 eV lower was passed over, for its poorer product or its other stages.", "The layer is crowded, in that its weakest molecule gains 0.5 eV less than a lone one in r²SCAN+rVV10. Any one molecule's loss can relieve that, so a fast loss may only thin the layer."]}}, "loss_by_H₂": {"equation": "C₄H₁₂NSi* + H₂ → C₄H₁₃NSi + H*", "doubts": ["Some of these results are doubtful; see the notes after them."], "top_eV": {"r²SCAN+rVV10": 2.58, "rev-vdW-DF2": 2.46, "optB88-vdW": 2.59, "HSE06-D3(BJ)": 2.54, "ωB97M-V": 2.76, "spread": "0.30 eV (12%)"}, "reaction_energy_with_the_by_product_in_the_gas_eV": {"r²SCAN+rVV10": 1.38, "rev-vdW-DF2": 1.21, "optB88-vdW": 1.52, "HSE06-D3(BJ)": 1.34, "ωB97M-V": 1.49, "spread": "0.31 eV (22%)"}, "vibrations": "calculated", "log10_rate_per_molecule_per_second": {"r²SCAN+rVV10": [-21.8, -16.1, -12.6], "rev-vdW-DF2": [-20.7, -15.3, -11.9], "optB88-vdW": [-21.9, -16.3, -12.7], "HSE06-D3(BJ)": [-21.4, -15.9, -12.3], "ωB97M-V": [-23.6, -17.5, -13.7], "spread": [2.9, 2.2, 1.8]}, "notes_on_the_results": {"doubts": ["The layer is crowded, in that its weakest molecule gains 0.5 eV less than a lone one in r²SCAN+rVV10. Any one molecule's loss can relieve that, so a fast loss may only thin the layer."]}}}}, "precursor_on_a_full_layer": {"oxidised Cu": {"cell": "1.43 nm², with 154 atoms in the slab and its layer, 1×1 k-points and a cutoff of 540 eV", "doubts": ["Some of these results are doubtful; see the notes after them."], "not_searched": ["The clean face's reaction MoCl₅ → MoCl₄* + Cl* wasn't searched here."], "whole_molecule": {"held_by": "bonding of its Mo to the face's O, bonding of its Cl to the face's Cu and hydrogen bonding of its Cl to the face's H", "shortest_distances_Å": {"its Cl to the face's H": 2.27, "its Cl to the face's Cu": 2.64, "its Mo to the face's O": 2.17}, "height_of_its_Mo_above_the_undisturbed_layer's_highest_heavy_atom_Å": -1.3, "bader_charge_of_the_bound_molecule_e": -1.11, "binding_energy_eV": {"r²SCAN+rVV10": -2.51, "rev-vdW-DF2": -1.51, "optB88-vdW": -1.8, "HSE06-D3(BJ)": -2.14, "spread": "1.00 eV (40%)"}, "vibrations": "estimated", "desorption": {"log10_prefactor_per_second_at_400_C": 16.9, "log10_rate_constant_per_second": {"r²SCAN+rVV10": [-7.1, -1.8, 1.6], "rev-vdW-DF2": [2.5, 5.7, 7.8], "optB88-vdW": [-0.3, 3.6, 6.0], "HSE06-D3(BJ)": [-3.6, 1.0, 3.9], "spread": [9.6, 7.5, 6.2]}}}, "fastest_reaction_by_r²SCAN+rVV10_at_400_C": {"equation": "O–H* + MoCl₅ → O–MoCl₄* + HCl", "doubts": ["Some of these results are doubtful; see the notes after them."], "sort": "exchange of its Cl with the face's O–H", "lengths_at_its_top_Å": {"O–H, parting": 1.24, "H–Cl, forming": 1.55, "Mo–O, forming": 1.95}, "barrier_eV": {"r²SCAN+rVV10": 0.82, "rev-vdW-DF2": 0.7, "optB88-vdW": 0.74, "HSE06-D3(BJ)": 0.9, "spread": "0.20 eV (24%)"}, "top_eV": {"r²SCAN+rVV10": -1.69, "rev-vdW-DF2": -0.81, "optB88-vdW": -1.06, "HSE06-D3(BJ)": -1.24, "spread": "0.88 eV (52%)"}, "desorption_barrier_of_the_by_product_eV": {"r²SCAN+rVV10": 0.5, "rev-vdW-DF2": 0.42, "optB88-vdW": 0.49, "HSE06-D3(BJ)": 0.51, "spread": "0.09 eV (18%)"}, "vibrations": "from the clean face and estimated", "log10_prefactor_per_second_at_400_C": 13.2, "notes_on_the_results": {"doubts": ["Its saddle wasn't followed down to the reactants and the products."]}}, "log10_rate_of_the_fastest_reaction_per_site_per_second": {"r²SCAN+rVV10": [4.1, 4.1, 4.0], "rev-vdW-DF2": [4.1, 4.1, 4.0], "optB88-vdW": [4.1, 4.1, 4.0], "HSE06-D3(BJ)": [4.0, 4.1, 4.0], "spread": [0.1, 0.0, 0.0]}, "other_reactions": [{"equation": "O–[C₄H₁₂NSi]* + MoCl₅ → O–MoCl₄* + [C₄H₁₂NSi]Cl, where the inhibitor's group is in square brackets", "r²SCAN+rVV10": {"top_eV": -0.5}}], "notes_on_the_results": {"doubts": ["D3's coefficients for Mo switch near these structures, by a step of about 0.08 eV for each such atom, so HSE06-D3(BJ)'s values are less sure."]}}, "SiO₂": {"note": "These take the layer as given, though r²SCAN+rVV10 doesn't show it to stay at 550 °C.", "cell": "1.45 nm², with 152 atoms in the slab and its layer, 1×1 k-points and a cutoff of 540 eV", "not_searched": ["The clean face's reaction MoCl₅ → MoCl₄* + Cl* wasn't searched here."], "whole_molecule": {"held_by": "bonding of its Mo to an inhibitor's N", "shortest_distances_Å": {"its Mo to an inhibitor's N": 2.49}, "height_of_its_Mo_above_the_undisturbed_layer's_highest_heavy_atom_Å": 2.3, "bader_charge_of_the_bound_molecule_e": -0.22, "binding_energy_eV": {"r²SCAN+rVV10": -0.99, "rev-vdW-DF2": -0.85, "optB88-vdW": -1.03, "HSE06-D3(BJ)": -0.94, "spread": "0.18 eV (18%)"}, "vibrations": "estimated", "desorption": {"log10_prefactor_per_second_at_400_C": 18.2, "log10_rate_constant_per_second": {"r²SCAN+rVV10": [8.9, 11.0, 12.3], "rev-vdW-DF2": [10.3, 12.1, 13.2], "optB88-vdW": [8.5, 10.7, 12.1], "HSE06-D3(BJ)": [9.5, 11.5, 12.7], "spread": [1.8, 1.4, 1.1]}}}, "fastest_reaction_by_r²SCAN+rVV10_at_400_C": {"equation": "O–H* + MoCl₅ → O–MoCl₄* + HCl", "sort": "exchange of its Cl with the face's O–H", "lengths_at_its_top_Å": {"O–H, parting": 1.29, "H–Cl, forming": 1.5, "Mo–O, forming": 1.99}, "barrier_eV": {"r²SCAN+rVV10": 1.15, "rev-vdW-DF2": 1.25, "optB88-vdW": 1.16, "HSE06-D3(BJ)": 1.3, "spread": "0.15 eV (13%)"}, "top_eV": {"r²SCAN+rVV10": 0.15, "rev-vdW-DF2": 0.4, "optB88-vdW": 0.13, "HSE06-D3(BJ)": 0.37, "spread": "0.27 eV (180%)"}, "desorption_barrier_of_the_by_product_eV": "The products lie under 0.1 eV higher apart than where the path ended, which may be a strained state.", "vibrations": "calculated and from the clean face and estimated", "log10_prefactor_per_second_at_400_C": 13.2}, "log10_rate_of_the_fastest_reaction_per_site_per_second": {"r²SCAN+rVV10": [-2.7, -2.4, -2.1], "rev-vdW-DF2": [-5.0, -4.2, -3.6], "optB88-vdW": [-2.4, -2.2, -2.0], "HSE06-D3(BJ)": [-4.7, -3.9, -3.4], "spread": [2.6, 2.0, 1.6]}, "other_reactions": [{"equation": "O–[C₄H₁₂NSi]* + MoCl₅ → O–MoCl₄* + [C₄H₁₂NSi]Cl, where the inhibitor's group is in square brackets", "r²SCAN+rVV10": {"top_eV": 1.5}}]}}, "precursor_on_a_layer_with_one_molecule_missing": {"oxidised Cu": {"cell": "1.43 nm², with 137 atoms in the slab and its layer, 1×1 k-points and a cutoff of 540 eV", "doubts": ["Some of these results are doubtful; see the notes after them."], "not_searched": ["The clean face's reaction MoCl₅ → MoCl₄* + Cl* wasn't searched here."], "whole_molecule": {"held_by": "bonding of its Mo to the face's O and hydrogen bonding of its Cl to the face's H", "shortest_distances_Å": {"its Cl to the face's H": 2.27, "its Mo to the face's O": 2.18}, "height_of_its_Mo_above_the_undisturbed_layer's_highest_heavy_atom_Å": -1.1, "bader_charge_of_the_bound_molecule_e": -0.98, "binding_energy_eV": {"r²SCAN+rVV10": -2.98, "rev-vdW-DF2": -2.18, "optB88-vdW": -2.48, "HSE06-D3(BJ)": -2.88, "spread": "0.80 eV (27%)"}, "vibrations": "estimated", "desorption": {"log10_prefactor_per_second_at_400_C": 16.9, "log10_rate_constant_per_second": {"r²SCAN+rVV10": [-11.6, -5.3, -1.2], "rev-vdW-DF2": [-4.0, 0.7, 3.6], "optB88-vdW": [-6.9, -1.6, 1.8], "HSE06-D3(BJ)": [-10.7, -4.5, -0.6], "spread": [7.6, 6.0, 4.8]}}}, "fastest_reaction_by_r²SCAN+rVV10_at_400_C": {"equation": "O–H* + MoCl₅ → O–MoCl₄* + HCl", "sort": "exchange of its Cl with the face's O–H", "lengths_at_its_top_Å": {"O–H, parting": 1.24, "H–Cl, forming": 1.52, "Mo–O, forming": 1.97}, "barrier_eV": {"r²SCAN+rVV10": 0.52, "rev-vdW-DF2": 0.51, "optB88-vdW": 0.53, "HSE06-D3(BJ)": 0.58, "spread": "0.07 eV (13%)"}, "top_eV": {"r²SCAN+rVV10": -2.45, "rev-vdW-DF2": -1.67, "optB88-vdW": -1.95, "HSE06-D3(BJ)": -2.3, "spread": "0.78 eV (32%)"}, "reaction_energy_with_the_by_product_in_the_gas_eV": {"r²SCAN+rVV10": -2.39, "rev-vdW-DF2": -1.79, "optB88-vdW": -2.03, "HSE06-D3(BJ)": -2.39, "spread": "0.60 eV (25%)"}, "desorption_barrier_of_the_by_product_eV": {"r²SCAN+rVV10": 0.33, "rev-vdW-DF2": 0.3, "optB88-vdW": 0.36, "HSE06-D3(BJ)": 0.36, "spread": "0.06 eV (18%)"}, "vibrations": "from the clean face and estimated", "log10_prefactor_per_second_at_400_C": 13.2}, "log10_rate_of_the_fastest_reaction_per_site_per_second": {"r²SCAN+rVV10": [4.1, 4.1, 4.0], "rev-vdW-DF2": [4.1, 4.1, 4.0], "optB88-vdW": [4.1, 4.1, 4.0], "HSE06-D3(BJ)": [4.1, 4.1, 4.0], "spread": [0.0, 0.0, 0.0]}, "other_reactions": [{"equation": "O–[C₄H₁₂NSi]* + MoCl₅ → O–MoCl₄* + [C₄H₁₂NSi]Cl, where the inhibitor's group is in square brackets", "r²SCAN+rVV10": {"top_eV": -0.35, "reaction_energy_with_the_by_product_in_the_gas_eV": -1.62}}], "notes_on_the_results": {"doubts": ["D3's coefficients for Mo switch near these structures, by a step of about 0.13 eV for each such atom, so HSE06-D3(BJ)'s values are less sure."]}}, "SiO₂": {"note": "These take the layer as given, though r²SCAN+rVV10 doesn't show it to stay at 550 °C.", "cell": "1.45 nm², with 135 atoms in the slab and its layer, 1×1 k-points and a cutoff of 540 eV", "not_searched": ["The clean face's reaction MoCl₅ → MoCl₄* + Cl* wasn't searched here."], "whole_molecule": {"held_by": "bonding of its Mo to an inhibitor's N", "shortest_distances_Å": {"its Mo to an inhibitor's N": 2.46}, "height_of_its_Mo_above_the_undisturbed_layer's_highest_heavy_atom_Å": 1.6, "bader_charge_of_the_bound_molecule_e": -0.17, "binding_energy_eV": {"r²SCAN+rVV10": -0.81, "rev-vdW-DF2": -0.68, "optB88-vdW": -0.85, "HSE06-D3(BJ)": -0.83, "spread": "0.17 eV (21%)"}, "vibrations": "estimated", "desorption": {"log10_prefactor_per_second_at_400_C": 17.6, "log10_rate_constant_per_second": {"r²SCAN+rVV10": [10.1, 11.8, 12.8], "rev-vdW-DF2": [11.3, 12.8, "at once"], "optB88-vdW": [9.7, 11.5, 12.6], "HSE06-D3(BJ)": [9.9, 11.7, 12.7], "spread": [1.6, 1.3, null]}}}, "fastest_reaction_by_r²SCAN+rVV10_at_400_C": {"equation": "O–H* + MoCl₅ → O–MoCl₄* + HCl", "sort": "exchange of its Cl with the face's O–H", "lengths_at_its_top_Å": {"O–H, parting": 1.42, "H–Cl, forming": 1.41, "Mo–O, forming": 2.04}, "barrier_eV": {"r²SCAN+rVV10": 0.82, "rev-vdW-DF2": 0.91, "optB88-vdW": 0.79, "HSE06-D3(BJ)": 0.88, "spread": "0.12 eV (15%)"}, "top_eV": {"r²SCAN+rVV10": 0.01, "rev-vdW-DF2": 0.23, "optB88-vdW": -0.06, "HSE06-D3(BJ)": 0.06, "spread": "0.29 eV"}, "reaction_energy_with_the_by_product_in_the_gas_eV": {"r²SCAN+rVV10": -0.09, "rev-vdW-DF2": 0.03, "optB88-vdW": -0.21, "HSE06-D3(BJ)": -0.17, "spread": "0.24 eV"}, "desorption_barrier_of_the_by_product_eV": {"r²SCAN+rVV10": 0.32, "rev-vdW-DF2": 0.3, "optB88-vdW": 0.38, "HSE06-D3(BJ)": 0.34, "spread": "0.08 eV (25%)"}, "vibrations": "calculated and from the clean face and estimated", "log10_prefactor_per_second_at_400_C": 13.2, "notes_on_the_results": {"doubts": ["The search met a form of the layer that lies 0.30 eV below the one that it was given, and its energies count from that."]}}, "log10_rate_of_the_fastest_reaction_per_site_per_second": {"r²SCAN+rVV10": [-0.7, -0.7, -0.6], "rev-vdW-DF2": [-2.8, -2.3, -2.0], "optB88-vdW": [0.1, -0.1, -0.2], "HSE06-D3(BJ)": [-1.1, -1.0, -0.9], "spread": [2.9, 2.2, 1.8]}, "other_reactions": [{"equation": "O–[C₄H₁₂NSi]* + MoCl₅ → O–MoCl₄* + [C₄H₁₂NSi]Cl, where the inhibitor's group is in square brackets", "r²SCAN+rVV10": {"top_eV": 1.42, "reaction_energy_with_the_by_product_in_the_gas_eV": 0.13}, "notes_on_the_results": {"doubts": ["The search met a form of the layer that lies 0.30 eV below the one that it was given, and its energies count from that."]}}], "notes_on_the_results": {"doubts": ["The search met a form of the layer that lies 0.30 eV below the one that it was given, and its energies count from that.", "The precursor binds less strongly here than on the full layer. That layer's pose was tried here too, less the missing molecule, and did worse than there."]}}}, "comparison": {"about": "These are calculated steps on ideal slabs, and no forecast of whether or where a film grows, even where the methods agree. A rule that we built on such steps called 22 of 50 published cases of selective deposition rightly (44%), where always saying “no selectivity” gets 25. What follows comes from the same states as the rates above. The precursor's uptake is how often an empty site gains it for at least a second. Where the bound molecule stays that long, every collision is assumed to count, less any that a calculated saddle before that state turns back. Otherwise it's the collisions times the chance of its likeliest reaction that leaves its central atom there. It has a range where a product can fall back or carry that atom off, or where the whole molecule, if it ignored its neighbours, would fill most sites but leaves within a second, as the further step that uses that state up takes a second or no time. Where r²SCAN+rVV10 has a by-product leave within that second, its calculated exit is the further step, and gives no range. By our own criterion the inhibitor stays where a lone molecule takes the layer's form within 100 s at 100 Pa, and then can't return to the gas within a second. A form that loses an H to a metal, or an acidic one to a bare metallic nitride's N or a metal's adsorbed O (whose hop to the metal is assumed), stays instead unless it's over 0.2 eV uphill in free energy, with that H adsorbed or gone as H₂ at 0.1 Pa, and always where we lack the H's energy. The layer is then taken to be complete, unless heat removes one of its molecules, or takes one over the top of a scission on a metal (other than a β hydrogen's), within a second, which may only thin it, and the precursor then has no rate. Nor has it where a form that wouldn't last crosses such a top, or loses one of two fragments other than H, sooner than it returns to the gas. Otherwise, where no form stays the surface is taken to be clean, though a few molecules may still break there, and where only another form does, whose layer wasn't calculated, the precursor has no rate. A layer is full by our own cut-off on what a further molecule gains, and a missing molecule's site is as it was before the inhibitor came. Further bonds, cross-links and reactions of a molecule's leftover ligands are left out, and only a few sorts of loss were searched. A form that has given off a by-product is assumed not to return, though on a hydroxylated oxide it might, by taking a neighbouring OH's proton.", "the_inhibitor's_fate": {"oxidised Cu": {"r²SCAN+rVV10": ["stays", "stays", "stays"], "rev-vdW-DF2": ["reacts too slowly to stay", "reacts too slowly to stay", "reacts too slowly to stay"], "optB88-vdW": ["stays", "stays", "stays"], "HSE06-D3(BJ)": ["reacts too slowly to stay", "reacts too slowly to stay", "reacts too slowly to stay"]}, "SiO₂": {"r²SCAN+rVV10": ["stays", "stays", "thins or decomposes"], "rev-vdW-DF2": ["stays", "stays", "thins or decomposes"], "optB88-vdW": ["stays", "stays", "thins or decomposes"], "HSE06-D3(BJ)": ["stays", "stays", "thins or decomposes"], "ωB97M-V": ["stays", "stays", "thins or decomposes"]}}, "log10_of_the_precursor's_uptake_on_oxidised Cu_over_that_on_SiO₂": {"without the inhibitor": {"r²SCAN+rVV10": [1.0, 1.8, 2.2], "rev-vdW-DF2": [2.0, 2.5, 2.8], "optB88-vdW": [0.0, 0.4, 1.0], "HSE06-D3(BJ)": [0.3, 1.1, 1.6], "spread": [2.0, 2.1, 1.8]}}, "at_400_C": {"the inhibitor": "By r²SCAN+rVV10, on oxidised Cu the inhibitor stays, and on SiO₂ it stays. On oxidised Cu one more molecule would still lower the free energy, by about 0.9 eV, so a real layer is probably denser, and may block better. On oxidised Cu each of its molecules keeps a reactive group on its Si, whose further reactions are left out. On SiO₂ heat removes a better-held molecule of the layer in very roughly 10^2 s (C₄H₁₂NOSi* + H* → C₄H₁₃NOSi, +2.5 eV), which may only thin it, as it's crowded. What that leaves can differ from the calculated gap. On SiO₂ one more molecule would still lower the free energy, by up to 0.5 eV, so a real layer may be denser, and may block better. On SiO₂ each of its molecules keeps a reactive group on its Si, whose further reactions are left out. By rev-vdW-DF2 and HSE06-D3(BJ), on oxidised Cu it reacts too slowly to stay.", "without the inhibitor": "By r²SCAN+rVV10, on oxidised Cu the precursor binds by 2.9 eV and stays, and is assumed to be taken up at every collision, which is an upper limit, as any barrier on its way in is left out. On oxidised Cu the face has to rearrange to reach its bound state. On SiO₂ the precursor is taken up by reacting (O–H* + MoCl₅ → O–MoCl₄* + HCl), at about 10^2 s⁻¹. On SiO₂ that reaction may have an easier way than the one that is given, so the rate may be too low. Its calculated uptake is at least tenfold faster on oxidised Cu by r²SCAN+rVV10, rev-vdW-DF2 and HSE06-D3(BJ), but within tenfold on the two by optB88-vdW. It's over 1 s⁻¹ on both by all 4 methods."}}, "run_times": {"about": "Measured hours of all the calculations that this pair draws on, most of which other records share. A card is a GPU.", "programs": ["dft", "dft", "PET-MAD-S 1.6.0", "simple-dftd3 1.7"], "r²SCAN+rVV10": {"core_hours": 1083.28}, "rev-vdW-DF2": {"core_hours": 61.9}, "optB88-vdW": {"core_hours": 72.01}, "HSE06-D3(BJ)": {"core_hours": 111.6, "card_hours": 0.54}, "ωB97M-V": {"core_hours": 26.1, "card_hours": 0.1}, "searches, and other runs": {"core_hours": 502.15, "card_hours": 0.29}}}